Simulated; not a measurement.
{"formula": "Sr2Pt7Ga12", "space_group": "P-6", "property": "plasma frequency and Fermi velocity", "method": {"name": "r²SCAN", "program": "The DFT code and BoltzTraP2 26.3.1", "known_error": "In our tests on 28 metals, its plasma frequencies missed the measured ones by 13% in the median and were mostly too high, most of all in the magnets Fe and FeSn, at 1.7 and 2.6 times the measured."}, "notes": ["BoltzTraP2 interpolated the bands from 180 irreducible k-points. The sums over the Fermi surface are at 300 K, without spin–orbit coupling. The plasma frequency is Drude's, unscreened. All electrons are taken to have one mean free path λ, which isn't calculated. Correlations that make electrons heavier are left out."], "values": {"plasma_frequency_eV": 3.7, "rms_fermi_velocity_1e5_m_per_s": 5.7, "resistivity_times_mean_free_path_1e-16_ohm_m2": 21.7, "lowest_plasma_frequency_eV": 2.28, "highest_plasma_frequency_eV": 5.53, "resistivity_times_mean_free_path_along_best_axis_1e-16_ohm_m2": 10.3, "resistivity_times_mean_free_path_along_worst_axis_1e-16_ohm_m2": 48.3}, "structure": {"cell": {"a": 10.113, "c": 4.149}, "sites": [["Sr", "1a", 0, 0, 0], ["Sr", "1d", "1/3", "2/3", 0.5], ["Pt", "1e", "2/3", "1/3", 0], ["Pt", "3j", 0.0269, 0.4491, 0], ["Pt", "3k", 0.25, 0.2412, 0.5], ["Ga", "3j", 0.1431, 0.7478, 0], ["Ga", "3j", 0.374, 0.1975, 0], ["Ga", "3k", 0.0202, 0.2783, 0.5], ["Ga", "3k", 0.5394, 0.4168, 0.5]], "relaxed_in": "r²SCAN", "starting_structure": "a calculated one from the Alexandria database"}, "ground_state": {"method": "r²SCAN", "program": "dft", "energy_above_hull_meV_per_atom": 20, "magnetic_order": "none"}, "notes_on_the_results": {"notes": ["The plasma frequency is 2.28 eV in the ab plane and 5.53 along c, with a root mean square of 3.70. On their own k-mesh, these sums have 0.28 states per eV and atom at the Fermi level.", "The resistivity times λ is 48.3 × 10⁻¹⁶ Ω m² in the ab plane and 10.3 along c, with a harmonic mean of 21.7."]}, "run_times": {"this_property": ["r²SCAN single point with band energies, 5 runs (21 atoms, 160 k-points): from 19 s (bands at 30 k-points) to 2.4 min (bands at 320 k-points) on 16 vCPUs, summing to 5.3 min.", "BoltzTraP2, band interpolation and Boltzmann transport, 3 runs (21 atoms): from 3 s (10 bands, 30 irreducible k-points) to 4 s (11 bands, 81 irreducible k-points) on 4 vCPUs (AMD EPYC), summing to 10 s.", "Together these used 86 vCPU-minutes."]}}